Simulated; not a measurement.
{"molecule": "Mo(C4H6)(CO)", "what": "How (butadiene)(carbonyl)molybdenum ionises, takes up an electron and breaks into ions, in the gas", "formula": "C5H6MoO", "ligands": {"C4H6": "butadiene", "CO": "carbonyl"}, "about": "Each species is calculated as one molecule in vacuum, in its lowest form found. Molecules are chosen to fill series, and some have never been made.", "series": ["The ions of M(C4H6)(CO), in the gas", "The ions of Mo(CO)L (L neutral), in the gas", "The ions of Mo(C4H6)(CO)ₙ, in the gas", "Ions by the loss of C4H6 from M(C4H6)(CO), in the gas", "Ions by the loss of L from Mo(CO)L (L neutral), in the gas", "Ions by the loss of C4H6 from Mo(C4H6)(CO)ₙ, in the gas", "Ions by the loss of CO from M(C4H6)(CO), in the gas", "Ions by the loss of CO from Mo(CO)L (L neutral), in the gas", "Ions by the loss of CO from Mo(C4H6)(CO)ₙ, in the gas"], "method": {"program": "PySCF 2.15.1, with density fitting. Our own code converges most of its orbitals, by direct minimisation, moves the atoms, and does some of its sums in a faster order.", "structures": "Relaxed in ωB97X-D3(BJ) and def2-TZVP (def2-SVP on C and H past 12 atoms), with core potentials beyond Kr, and with diffuse s and p functions for an anion. Differences of its forces gave the harmonic vibrations. Hirshfeld's charges and spins rest on spherical, spin-restricted Hartree–Fock atoms in their ground configurations, with fractional fillings.", "search": "A neutral's shapes, conformers and spins were searched with the learned potential OrbMol-v2, and then with DFT. Each ion was relaxed in its likely spins, first in def2-SVP, from the neutral's structure, from forms that the potential proposed and, with up to 8 atoms, from stretched and bent ones. It's the lowest form that any start reached, even if its bonds changed. Other isomers weren't searched for, and may lie lower.", "energies": "Differences of single points on those structures, with all electrons and scalar relativity (X2C), in x2c-TZVPPall with diffuse s, p and d functions (on H, x2c-TZVPall with a diffuse s). Each electronic state is the lowest found in ωB97X-D3(BJ), and the other methods start from it. Open shells are unrestricted, and so is a singlet where that was found to lower it. The main method is ωB97M-V, whose VV10 term is added after convergence, and B2GP-PLYP is a double hybrid. Each species has the spin that is lowest in ωB97M-V, unless all three other functionals put another lower. PBE0, and r²SCAN more so, tend to spread a hole or an extra electron too widely, which makes such ions too stable. An anion counts only if it holds its electron, in ωB97M-V and at its own structure, since the energy of one that doesn't depends on the basis.", "CCSD(T)": "On BHandHLYP's determinant of the same state, in x2c-QZVPPall with diffuse s to f functions (on H, x2c-TZVPPall with diffuse s and p). The empty orbitals are cut to the natural ones with fillings over about 10⁻⁴, and MP2 adds the rest. The valence is correlated, with the outer core of groups 1 to 12 and the filled d shell of groups 13 and 14. It isn't extrapolated to a complete basis.", "shared_terms": "Every method's value includes the same spin–orbit shift, from two-component X2C with Boettger's screening, in a split-valence basis, with 30% exact and 70% non-collinear Slater exchange, whose spin part is scaled where a transition metal's spin would otherwise change. In tests that scaling itself lowered a state by up to 0.14 eV (2% of an ionisation energy), and which states had it isn't recorded. The shift can also miss much of a degenerate level's lowering, which matters most in small radicals of heavy metals. Adiabatic values and thresholds are for 0 K, with the same unscaled zero-point energies. Vertical ones have none. An affinity is positive where the anion lies below the neutral.", "neutrals_whose_search_was_refined_in_PBE0-D3(BJ)_in_dft": ["1,3-C4H6", "CO"]}, "checks_against_measurements": ["On 24 measured vertical ionisation energies of transition metals' compounds (d⁰ and d¹⁰ halides and oxides, metallocenes and two carbonyls), ωB97M-V is off by a mean of 0.22 eV (2.3%), which passes the limit of 5% that was set beforehand, as do its trends. It had no case like this one, so this counts as unchecked.", "On 23 measured adiabatic ionisation energies of transition metals' compounds (small oxides, carbonyls, Cp compounds and three monofluorides), ωB97M-V is off by a mean of 0.22 eV (2.9%), which passes the limit of 5% that was set beforehand, as do its trends. It had no case like this one, so this counts as unchecked.", "On 36 measured adiabatic electron affinities of transition metals' compounds (mostly oxides and carbonyls, with only two halides), ωB97M-V is off by a mean of 0.20 eV (9.8%), which passes the limit of 12% that was set beforehand, as do its trends. It had no case like this one, so this counts as unchecked.", "On 14 measured vertical detachment energies (two thirds of them of metal halides' closed-shell anions), ωB97M-V is off by a mean of 0.13 eV (2.7%), but that is too few to judge. It gave no value for 1 more. Its mean signed error is -2.0%, and its largest is 0.22 eV. Its differences between related molecules are 17% off, and 5 of the 5 that are clearly not zero have the right sign. The other methods' mean errors are PBE0-D3(BJ) 11.1% on 14, r²SCAN-D4 15.0% on 14, B2GP-PLYP-D3(BJ) 5.4% on 14, CCSD(T) 1.2% on 14.", "On 16 measured thresholds of dissociative ionisation (of halomethanes, three hydrides and three carbonyls), ωB97M-V is off by a mean of 0.25 eV (2.1%), which passes the limit of 3% that was set beforehand, as do its trends. It had no case like this one, so this counts as unchecked.", "Vertical affinities and the other thresholds have no check of their own."], "check_of_the_search": "120 of these molecules, of up to 25 atoms, were drawn at random and calculated again from other starts, with twice the search. Of 63 main-group ones, 59 kept their ionisation energies and adiabatic affinity within 0.05 eV (about 0.5% of an ionisation energy), and in 1 a value changed by over 0.2 eV or only one search found the ion. Of 57 with a transition metal, 54 kept their ionisation energies and adiabatic affinity within 0.05 eV (about 0.5% of an ionisation energy), and in none a value changed by over 0.2 eV or only one search found the ion.", "check_in_a_second_code": "Psi4 1.11 repeated ωB97M-V's single points for 56 small molecules drawn at random, from its own first guess and with no search for the electronic state. Of 99 adiabatic ionisation energies and affinities, 88 agree within 0.02 eV (about 0.2% of an ionisation energy, or 1% of an affinity), and 9 differ by over 0.1 eV. In 8 of those Psi4's total energies are the higher, as they would be if it stopped in a higher state. The median difference is 0.3 meV. ", "doubts": ["Some of these results are doubtful; see the notes after them."], "ionisation": {"vertical_ionisation_energy": {"eV": {"ωB97M-V": 6.83, "PBE0-D3(BJ)": 6.83, "r²SCAN-D4": 6.82, "B2GP-PLYP-D3(BJ)": 6.99, "CCSD(T)": 6.97}, "agreement": "They agree on its sign, and span 0.17 eV (2% of ωB97M-V's).", "of_which_eV": {"spin–orbit": 0.0}}, "adiabatic_ionisation_energy": {"eV": {"ωB97M-V": 6.55, "PBE0-D3(BJ)": 6.6, "r²SCAN-D4": 6.65, "B2GP-PLYP-D3(BJ)": 6.75, "CCSD(T)": 6.73}, "agreement": "They agree on its sign, and span 0.20 eV (3% of ωB97M-V's).", "of_which_eV": {"zero-point": 0.02, "spin–orbit": 0.0}}, "the_ion's_relaxation_from_the_neutral's_structure_in_ωB97M-V_eV": -0.31, "the_orbital_that_is_emptied_in_ωB97M-V": {"percent_on": {"Mo 4d": 77, "C 2p": 12, "O 2p": 7}, "rms_radius_Å": 1.6, "without_that_electron_it_is_a": "doublet"}}, "attachment": {"vertical_electron_affinity": {"eV": {"ωB97M-V": 0.63, "PBE0-D3(BJ)": 0.75, "r²SCAN-D4": 0.82, "B2GP-PLYP-D3(BJ)": 0.77, "CCSD(T)": 0.82}, "agreement": "They agree on its sign, and span 0.19 eV (30% of ωB97M-V's).", "of_which_eV": {"spin–orbit": 0.0}}, "adiabatic_electron_affinity": {"eV": {"ωB97M-V": 0.7, "PBE0-D3(BJ)": 0.83, "r²SCAN-D4": 0.93, "B2GP-PLYP-D3(BJ)": 0.88, "CCSD(T)": 0.93}, "agreement": "They agree on its sign, and span 0.23 eV (33% of ωB97M-V's).", "of_which_eV": {"zero-point": 0.04, "spin–orbit": 0.0}}, "anion's_vertical_detachment_energy": {"eV": {"ωB97M-V": 0.73, "PBE0-D3(BJ)": 0.84, "r²SCAN-D4": 0.91, "B2GP-PLYP-D3(BJ)": 0.85, "CCSD(T)": 0.91}, "agreement": "They agree on its sign, and span 0.18 eV (25% of ωB97M-V's).", "of_which_eV": {"spin–orbit": 0.0}}, "the_ion's_relaxation_from_the_neutral's_structure_in_ωB97M-V_eV": -0.04, "the_extra_electron's_orbital_in_the_relaxed_anion_in_ωB97M-V": {"percent_on": {"Mo 5s": 51, "Mo 4d": 22, "C 2p": 11, "beyond the free atoms' filled and partly filled shells": 13}, "rms_radius_Å": 2.4, "without_that_electron_it_is_a": "singlet"}}, "breaking": {"a_threshold_is": "The least energy that an electron has to bring, for two parts at rest in their lowest forms. An ion can appear later than that, since no barrier or rate of breaking is calculated, and attachment happens only at the molecule's resonances, which aren't calculated either. A negative threshold means that the step gives out energy. To break a bond into neutrals or an ion pair, an electron usually has to excite the molecule first, which can take several eV more than the energy given. Only the breaks that are listed were calculated, and another, such as one within a ligand or the loss of H2 or HX, may need less.", "breaks": [{"parts": [{"species": "Mo(CO)", "name": "carbonylmolybdenum", "spins": {"Mo(CO)": "quintet", "Mo(CO)⁺": "sextet", "Mo(CO)⁻": "quartet"}, "in_ωB97M-V_eV": {"adiabatic ionisation energy": 6.13, "adiabatic electron affinity": 0.87}}, {"species": "1,3-C4H6", "name": "1,3-butadiene", "spins": {"1,3-C4H6": "singlet", "1,3-C4H6⁺": "doublet"}, "in_ωB97M-V_eV": {"adiabatic ionisation energy": 8.76}, "notes": ["No form of 1,3-C4H6⁻ was found that holds its electron and lies less than 1 eV above 1,3-C4H6, in ωB97X-D3(BJ) and without zero-point energy."]}], "thresholds": [{"bond dissociation energy at 0 K": "Mo(C4H6)(CO) → Mo(CO) + 1,3-C4H6", "eV": {"ωB97M-V": 2.84, "PBE0-D3(BJ)": 2.85, "r²SCAN-D4": 2.85, "B2GP-PLYP-D3(BJ)": 3.37, "CCSD(T)": 3.04}, "agreement": "They agree on its sign, and span 0.53 eV (19% of ωB97M-V's).", "of_which_eV": {"zero-point": -0.08, "spin–orbit": 0.0}}, {"dissociative ionisation": "e⁻ + Mo(C4H6)(CO) → Mo(CO)⁺ + 1,3-C4H6 + 2 e⁻", "eV": {"ωB97M-V": 8.96, "PBE0-D3(BJ)": 9.31, "r²SCAN-D4": 9.49, "B2GP-PLYP-D3(BJ)": 9.58, "CCSD(T)": 9.32}, "agreement": "They agree on its sign, and span 0.62 eV (7% of ωB97M-V's).", "of_which_eV": {"zero-point": -0.09, "spin–orbit": 0.01}, "dissociation_energy_of_Mo(C4H6)(CO)⁺_into_these_in_ωB97M-V_eV": 2.42}, {"dissociative ionisation": "e⁻ + Mo(C4H6)(CO) → Mo(CO) + 1,3-C4H6⁺ + 2 e⁻", "eV": {"ωB97M-V": 11.59, "PBE0-D3(BJ)": 11.53, "r²SCAN-D4": 11.47, "B2GP-PLYP-D3(BJ)": 12.17, "CCSD(T)": 12.07}, "agreement": "They agree on its sign, and span 0.70 eV (6% of ωB97M-V's).", "of_which_eV": {"zero-point": -0.1, "spin–orbit": 0.0}, "dissociation_energy_of_Mo(C4H6)(CO)⁺_into_these_in_ωB97M-V_eV": 5.05}, {"dissociative attachment": "e⁻ + Mo(C4H6)(CO) → Mo(CO)⁻ + 1,3-C4H6", "eV": {"ωB97M-V": 1.96, "PBE0-D3(BJ)": 2.11, "r²SCAN-D4": 2.09, "B2GP-PLYP-D3(BJ)": 2.59, "CCSD(T)": 2.01}, "agreement": "They agree on its sign, and span 0.63 eV (32% of ωB97M-V's).", "of_which_eV": {"zero-point": -0.09, "spin–orbit": 0.0}, "dissociation_energy_of_Mo(C4H6)(CO)⁻_into_these_in_ωB97M-V_eV": 2.67}, {"ion pair": "e⁻ + Mo(C4H6)(CO) → Mo(CO)⁻ + 1,3-C4H6⁺ + e⁻", "eV": {"ωB97M-V": 10.72, "PBE0-D3(BJ)": 10.79, "r²SCAN-D4": 10.71, "B2GP-PLYP-D3(BJ)": 11.4, "CCSD(T)": 11.04}, "agreement": "They agree on its sign, and span 0.69 eV (6% of ωB97M-V's).", "of_which_eV": {"zero-point": -0.11, "spin–orbit": 0.0}}]}, {"parts": [{"species": "Mo(C4H6)", "name": "(butadiene)molybdenum", "spins": {"Mo(C4H6)": "triplet", "Mo(C4H6)⁺": "quartet", "Mo(C4H6)⁻": "sextet"}, "in_ωB97M-V_eV": {"adiabatic ionisation energy": 5.7, "adiabatic electron affinity": 0.61}}, {"species": "CO", "name": "carbon monoxide", "spins": {"CO": "singlet", "CO⁺": "doublet"}, "in_ωB97M-V_eV": {"adiabatic ionisation energy": 14.21}, "notes": ["No form of CO⁻ was found that holds its electron and lies less than 1 eV above CO, in ωB97X-D3(BJ) and without zero-point energy."]}], "thresholds": [{"bond dissociation energy at 0 K": "Mo(C4H6)(CO) → Mo(C4H6) + CO", "eV": {"ωB97M-V": 1.95, "PBE0-D3(BJ)": 2.24, "r²SCAN-D4": 2.38, "B2GP-PLYP-D3(BJ)": 2.39, "CCSD(T)": 2.18}, "agreement": "They agree on its sign, and span 0.44 eV (23% of ωB97M-V's).", "of_which_eV": {"zero-point": -0.13, "spin–orbit": 0.0}}, {"dissociative ionisation": "e⁻ + Mo(C4H6)(CO) → Mo(C4H6)⁺ + CO + 2 e⁻", "eV": {"ωB97M-V": 7.65, "PBE0-D3(BJ)": 7.93, "r²SCAN-D4": 8.1, "B2GP-PLYP-D3(BJ)": 8.18, "CCSD(T)": 7.97}, "agreement": "They agree on its sign, and span 0.53 eV (7% of ωB97M-V's).", "of_which_eV": {"zero-point": -0.09, "spin–orbit": 0.01}, "dissociation_energy_of_Mo(C4H6)(CO)⁺_into_these_in_ωB97M-V_eV": 1.11}, {"dissociative ionisation": "e⁻ + Mo(C4H6)(CO) → Mo(C4H6) + CO⁺ + 2 e⁻", "eV": {"ωB97M-V": 16.17, "PBE0-D3(BJ)": 16.22, "r²SCAN-D4": 16.22, "B2GP-PLYP-D3(BJ)": 16.41, "CCSD(T)": 16.18}, "agreement": "They agree on its sign, and span 0.24 eV (1% of ωB97M-V's).", "of_which_eV": {"zero-point": -0.13, "spin–orbit": 0.0}, "dissociation_energy_of_Mo(C4H6)(CO)⁺_into_these_in_ωB97M-V_eV": 9.62}, {"dissociative attachment": "e⁻ + Mo(C4H6)(CO) → Mo(C4H6)⁻ + CO", "eV": {"ωB97M-V": 1.35, "PBE0-D3(BJ)": 1.58, "r²SCAN-D4": 1.63, "B2GP-PLYP-D3(BJ)": 1.94, "CCSD(T)": 1.48}, "agreement": "They agree on its sign, and span 0.59 eV (44% of ωB97M-V's).", "of_which_eV": {"zero-point": -0.18, "spin–orbit": 0.0}, "dissociation_energy_of_Mo(C4H6)(CO)⁻_into_these_in_ωB97M-V_eV": 2.05}, {"ion pair": "e⁻ + Mo(C4H6)(CO) → Mo(C4H6)⁻ + CO⁺ + e⁻", "eV": {"ωB97M-V": 15.56, "PBE0-D3(BJ)": 15.56, "r²SCAN-D4": 15.47, "B2GP-PLYP-D3(BJ)": 15.96, "CCSD(T)": 15.48}, "agreement": "They agree on its sign, and span 0.49 eV (3% of ωB97M-V's).", "of_which_eV": {"zero-point": -0.17, "spin–orbit": 0.0}}]}], "notes": ["In ωB97M-V the lowest dissociative ionisation here is e⁻ + Mo(C4H6)(CO) → Mo(C4H6)⁺ + CO + 2 e⁻, at 7.65 eV. It's the lowest in the other methods too.", "In ωB97M-V the lowest dissociative attachment here is e⁻ + Mo(C4H6)(CO) → Mo(C4H6)⁻ + CO, at 1.35 eV. It's the lowest in the other methods too."]}, "structures": [{"species": "Mo(C4H6)(CO)", "spin": "singlet", "spins_relaxed": ["singlet", "triplet", "quintet"], "electronic_energies_of_other_low_spins_over_this_one_eV": {"triplet": {"ωB97M-V": 0.25, "PBE0-D3(BJ)": 0.22, "r²SCAN-D4": 0.23, "B2GP-PLYP-D3(BJ)": 0.41}}, "starts_relaxed": {"by the learned potential": 78, "by DFT": 5}, "in_ωB97X-D3(BJ)": {"parts": [{"part": "Mo", "count": 1, "Hirshfeld_charge_e": 0.5}, {"part": "C4H6", "count": 1, "distances_Å": {"Mo–C": [2.14, 2.14, 2.186, 2.186]}, "Hirshfeld_charge_e": -0.26}, {"part": "CO", "count": 1, "distances_Å": {"Mo–C": 1.897}, "Hirshfeld_charge_e": -0.24}], "angles_degrees": {"C–Mo–C4H6": [102]}, "zero_point_energy_eV": 2.616, "atoms_Å": "Mo 0.000 0.000 0.000; C 1.825 1.071 -0.317; C 0.949 1.364 -1.420; C 0.246 0.362 -2.142; C 0.342 -1.040 -1.838; H 2.211 1.926 0.248; H 2.562 0.256 -0.420; H 0.609 2.394 -1.564; H -0.575 0.709 -2.777; H -0.342 -1.710 -2.371; H 1.338 -1.486 -1.673; C -1.524 1.126 -0.076; O -2.415 1.861 -0.227"}}, {"species": "Mo(C4H6)(CO)⁺", "spin": "doublet", "⟨S²⟩_in_ωB97M-V": 0.76, "spins_relaxed": ["doublet", "quartet"], "electronic_energies_of_other_low_spins_over_this_one_eV": {"quartet": {"ωB97M-V": 0.07, "PBE0-D3(BJ)": 0.12, "r²SCAN-D4": 0.17, "B2GP-PLYP-D3(BJ)": 0.25}}, "starts_relaxed": {"by the learned potential": 44, "by DFT": 5}, "in_ωB97X-D3(BJ)": {"parts": [{"part": "Mo", "count": 1, "Hirshfeld_charge_e": 0.77, "Hirshfeld_spin": 0.92}, {"part": "C4H6", "count": 1, "distances_Å": {"Mo–C": [2.152, 2.152, 2.192, 2.192]}, "Hirshfeld_charge_e": 0.19, "Hirshfeld_spin": 0.05}, {"part": "CO", "count": 1, "distances_Å": {"Mo–C": 1.978}, "Hirshfeld_charge_e": 0.04, "Hirshfeld_spin": 0.03}], "angles_degrees": {"C–Mo–C4H6": [95]}, "zero_point_energy_eV": 2.641, "atoms_Å": "Mo 0.000 0.000 0.000; C 1.817 1.067 -0.436; C 0.859 1.434 -1.418; C 0.148 0.418 -2.147; C 0.403 -0.955 -1.886; H 2.180 1.854 0.235; H 2.549 0.270 -0.631; H 0.515 2.469 -1.503; H -0.708 0.720 -2.756; H -0.297 -1.688 -2.305; H 1.431 -1.328 -1.776; C -1.528 1.235 -0.230; O -2.380 1.965 -0.416"}}, {"species": "Mo(C4H6)(CO)⁻", "spin": "doublet", "⟨S²⟩_in_ωB97M-V": 0.76, "spins_relaxed": ["doublet", "quartet", "sextet"], "electronic_energies_of_other_low_spins_over_this_one_eV": {"quartet": {"ωB97M-V": 0.09, "PBE0-D3(BJ)": 0.11, "r²SCAN-D4": 0.14, "B2GP-PLYP-D3(BJ)": 0.53}}, "starts_relaxed": {"by the learned potential": 60, "by DFT": 7}, "in_ωB97X-D3(BJ)": {"parts": [{"part": "Mo", "count": 1, "Hirshfeld_charge_e": 0.01, "Hirshfeld_spin": 0.89}, {"part": "C4H6", "count": 1, "distances_Å": {"Mo–C": [2.154, 2.154, 2.238, 2.239]}, "Hirshfeld_charge_e": -0.59, "Hirshfeld_spin": 0.07}, {"part": "CO", "count": 1, "distances_Å": {"Mo–C": 1.871}, "Hirshfeld_charge_e": -0.42, "Hirshfeld_spin": 0.04}], "angles_degrees": {"C–Mo–C4H6": [103]}, "zero_point_energy_eV": 2.573, "atoms_Å": "Mo 0.000 0.000 0.000; C 1.836 1.092 -0.270; C 1.029 1.373 -1.438; C 0.358 0.376 -2.177; C 0.409 -1.032 -1.847; H 2.203 1.960 0.291; H 2.581 0.278 -0.324; H 0.698 2.404 -1.608; H -0.433 0.726 -2.851; H -0.252 -1.693 -2.420; H 1.390 -1.493 -1.636; C -1.515 1.094 -0.098; O -2.438 1.822 -0.241"}}], "notes_on_the_results": {"doubts": ["ωB97M-V is 0.48 eV from CCSD(T) for e⁻ + Mo(C4H6)(CO) → Mo(CO) + 1,3-C4H6⁺ + 2 e⁻ (and over 0.35 eV for 1 more threshold), so the main value is unsure.", "CCSD(T) is unsure, since its triples move it by 1.04 eV for e⁻ + Mo(C4H6)(CO) → Mo(CO)⁺ + 1,3-C4H6 + 2 e⁻ (and over 0.6 eV for 5 more thresholds).", "The double hybrid lies 0.61 eV outside the other functionals' range for e⁻ + Mo(C4H6)(CO) → Mo(CO)⁻ + 1,3-C4H6⁺ + e⁻. Either side may be wrong, as where one determinant describes a species badly.", "The quartet of Mo(C4H6)(CO)⁺ lies too close to its doublet to be sure of its spin.", "The quartet of Mo(C4H6)(CO)⁻ lies too close to its doublet to be sure of its spin.", "The methods disagree on the spin of Mo(CO)⁻: the doublet is lower in B2GP-PLYP-D3(BJ), by up to 0.11 eV. The relaxed Mo(CO)⁻ is taken as the quartet in every method.", "In ωB97M-V, Mo(CO)⁻ is a mixture of spins (⟨S²⟩ is 4.20, against 3.75 for a pure quartet), and no energy is corrected for that.", "The methods disagree on the spin of Mo(C4H6): the quintet is lower in PBE0-D3(BJ) and r²SCAN-D4, by up to 0.14 eV. The relaxed Mo(C4H6) is taken as the triplet in every method.", "The methods disagree on the spin of Mo(C4H6)⁻: the quartet is lower in PBE0-D3(BJ) and B2GP-PLYP-D3(BJ), by up to 0.22 eV. The relaxed Mo(C4H6)⁻ is taken as the sextet in every method.", "The methods disagree on the spin of Mo(C4H6)⁻: the doublet is lower in B2GP-PLYP-D3(BJ), by up to 0.08 eV. The relaxed Mo(C4H6)⁻ is taken as the sextet in every method."]}, "run_times": ["search over shapes, conformers and spins, with the learned potential OrbMol-v2, 3 runs (3 to 13 atoms): 14 to 98 s each on 4 vCPUs (AMD EPYC, Intel Xeon).", "ωB97X-D3(BJ) relaxations of a neutral species, with its vibrations, and its single points in four functionals and with spin–orbit coupling, and its ions at that structure, its Hartree–Fock orbitals and its dipole in small fields, in PySCF, 2 runs (11 to 13 atoms): 1,194 to 1,485 s each on 8 vCPUs (AMD EPYC).", "CCSD(T) in a quadruple-zeta basis, in PySCF, 12 runs (11 to 13 atoms): 743 to 7,684 s each on 16 vCPUs (AMD EPYC, Intel Xeon).", "search over the ions' shapes, conformers and spins, with the learned potential OrbMol-v2, 4 runs (3 to 13 atoms): 23 to 98 s each on 4 vCPUs (AMD EPYC, Intel Xeon).", "ωB97X-D3(BJ) relaxations of a cation, with its vibrations, and its single points in four functionals and with spin–orbit coupling, in PySCF, 2 runs (11 to 13 atoms): 910 to 938 s each on 8 vCPUs (Intel Xeon).", "ωB97X-D3(BJ) relaxations of an anion, with its vibrations, and its single points in four functionals and with spin–orbit coupling, in PySCF, 2 runs (11 to 13 atoms): 1,354 to 1,729 s each on 8 vCPUs (AMD EPYC, Intel Xeon).", "ωB97X-D3(BJ) relaxations of a neutral species, with its vibrations, and its single points in four functionals and with spin–orbit coupling, and its ions at that structure, its Hartree–Fock orbitals and its dipole in small fields, in PySCF, 3 runs (2 to 10 atoms): 21 to 643 s each on 4 vCPUs (AMD EPYC).", "CCSD(T) in a quadruple-zeta basis, in PySCF, 5 runs (3 to 10 atoms): 122 to 327 s each on 8 vCPUs (AMD EPYC, Intel Xeon).", "ωB97X-D3(BJ) relaxations of a cation, with its vibrations, and its single points in four functionals and with spin–orbit coupling, in PySCF, 3 runs (2 to 10 atoms): 26 to 285 s each on 4 vCPUs (AMD EPYC).", "ωB97X-D3(BJ) relaxations of an anion, with its vibrations, and its single points in four functionals and with spin–orbit coupling, in PySCF (3 atoms): 564 s on 4 vCPUs (AMD EPYC).", "ωB97X-D3(BJ) relaxations of an anion, in PySCF, 2 runs (2 to 10 atoms): 14 to 63 s each on 4 vCPUs (AMD EPYC).", "CCSD(T) in a quadruple-zeta basis, in PySCF, 2 runs (2 atoms): 7 to 11 s each on 4 vCPUs (AMD EPYC)."]}